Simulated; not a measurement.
{"formula": "BeZnSn2As4", "space_group": "I-4", "property": "phonon spectrum", "method": {"name": "harmonic phonons by finite displacements in r²SCAN", "program": "The DFT code for the forces and phonopy 4.13 for the interpolation, with our own scripts for the force constants and sums", "known_error": "In our tests of r²SCAN on insulators without moments, the highest optical frequency at Γ, without any longitudinal shift, was typically 1.3% from the measured one (91 crystals) and the entropy at 298 K 1.2% (62), with nine in ten within about 6 and 4%, but one soft polar mode was 30% too low."}, "notes": ["The force constants are from frozen waves at 4 distinct wavevectors, on a superlattice that is at least 11 Å across.", "The LO–TO splitting is from Born charges and ε∞ found by perturbation theory with r²SCAN.", "The optical frequencies at Γ are without the shift of the longitudinal modes.", "The sums over the modes are given whether or not the crystal survives to each temperature, and leave out anharmonicity and thermal expansion.", "An instability between the calculated wavevectors could be missed, as could a weak one to a uniform strain.", "The Debye temperature is that of a Debye spectrum with the same mean frequency, and can lie far from the usual one, which rests on the sound waves.", "The dispersion's lines are in the reciprocal axes of the conventional cell, and run from Γ up to the wave that doubles the primitive cell. A point with * is interpolated, which is least sure for the lowest branches, and can make a real mode imaginary. At ζ = 0 the longitudinal modes have their shift for that direction.", "Wavevectors q are in the reciprocal axes of the conventional cell.", "The values leave out spin–orbit coupling.", "The remaining notes are on the crystal's structure and ground state.", "With spin–orbit coupling a gap in r²SCAN is usually too narrow, so it needn't be nearer the real one than the gap without."], "values": {"has_imaginary_modes": false, "highest_frequency_cm-1": 503, "optical_frequencies_at_gamma_cm-1": [75, 75, 90, 109, 109, 109, 181, 188, 198, 198, 207, 214, 222, 222, 226, 230, 230, 243, 452, 452, 497], "highest_longitudinal_frequency_at_gamma_cm-1": 503, "frequencies_at_zone_boundary_cm-1": {"q = (1/2, 1/2, 0)": [55, 56, 56, 61, 68, 79, 99, 103, 142, 164, 190, 200, 209, 214, 218, 220, 226, 229, 229, 231, 242, 451, 464, 501], "q = (0, 0, 1)": [60, 60, 64, 64, 73, 84, 90, 90, 116, 142, 201, 209, 211, 211, 220, 223, 223, 230, 230, 231, 247, 458, 458, 502], "q = (1/2, 0, 1/2)": [61, 70, 76, 78, 82, 91, 107, 109, 120, 154, 175, 182, 201, 208, 219, 224, 227, 229, 230, 241, 242, 456, 457, 474]}, "dispersion_cm-1": {"(ζ, 0, 0)": {"ζ = 0": [0, 0, 0, 75, 75, 90, 109, 109, 110, 181, 188, 198, 200, 207, 214, 222, 223, 226, 230, 239, 243, 452, 458, 497], "ζ = 1/4*": [36, 45, 57, 77, 84, 89, 94, 107, 118, 173, 182, 196, 201, 208, 210, 220, 227, 227, 230, 240, 244, 453, 457, 485], "ζ = 1/2*": [63, 69, 71, 75, 88, 97, 101, 110, 116, 160, 167, 186, 197, 213, 219, 222, 227, 229, 230, 240, 242, 456, 457, 474], "ζ = 3/4*": [65, 68, 69, 74, 77, 90, 92, 96, 122, 149, 180, 194, 206, 218, 220, 226, 228, 229, 234, 235, 240, 457, 458, 488], "ζ = 1": [60, 60, 64, 64, 73, 84, 90, 90, 116, 142, 201, 209, 211, 211, 220, 223, 223, 230, 230, 231, 247, 458, 458, 502]}, "(ζ, ζ, 0)": {"ζ = 0": [0, 0, 0, 75, 75, 90, 109, 109, 110, 181, 188, 198, 200, 207, 214, 222, 223, 226, 230, 239, 243, 452, 458, 497], "ζ = 1/8*": [22, 29, 46, 75, 83, 88, 98, 105, 119, 177, 186, 199, 203, 204, 211, 222, 223, 228, 230, 238, 244, 453, 457, 491], "ζ = 1/4*": [41, 57, 70, 77, 83, 84, 92, 97, 124, 174, 186, 191, 205, 208, 210, 222, 224, 230, 231, 237, 245, 454, 458, 486], "ζ = 3/8*": [54, 60, 66, 68, 73, 82, 88, 105, 132, 171, 186, 196, 206, 212, 216, 224, 226, 228, 229, 234, 243, 452, 462, 494], "ζ = 1/2": [55, 56, 56, 61, 68, 79, 99, 103, 142, 164, 190, 200, 209, 214, 218, 220, 226, 229, 229, 231, 242, 451, 464, 501]}, "(0, 0, ζ)": {"ζ = 0": [0, 0, 0, 75, 75, 91, 109, 109, 111, 181, 188, 198, 198, 207, 215, 222, 222, 230, 230, 236, 244, 452, 452, 503], "ζ = 1/4*": [19, 19, 32, 75, 75, 88, 106, 106, 108, 184, 191, 196, 201, 201, 221, 222, 222, 230, 230, 237, 243, 452, 452, 502], "ζ = 1/2*": [37, 37, 61, 72, 72, 82, 99, 99, 103, 176, 191, 198, 206, 206, 223, 223, 224, 230, 230, 238, 243, 455, 455, 502], "ζ = 3/4*": [52, 52, 67, 67, 75, 81, 93, 93, 105, 157, 198, 206, 210, 210, 222, 223, 223, 230, 230, 234, 246, 457, 457, 502], "ζ = 1": [60, 60, 64, 64, 73, 84, 90, 90, 116, 142, 201, 209, 211, 211, 220, 223, 223, 230, 230, 231, 247, 458, 458, 502]}}, "density_of_states": {"bin_width_cm-1": 40, "percent_of_modes": [1, 18, 16, 3, 12, 33, 4, 0, 0, 0, 0, 9, 3]}, "mean_frequency_cm-1": 196, "mean_frequency_by_element_cm-1": {"Be": 445, "Zn": 151, "Sn": 138, "As": 174}, "debye_temperature_of_the_mean_frequency_K": 376, "widest_gap_cm-1": 204, "branch_groups": [{"branches": 21, "range_cm-1": [0, 247], "kinetic_energy_percent": {"As": 56, "Sn": 29, "Zn": 14}}, {"branches": 2, "range_cm-1": [451, 464], "kinetic_energy_percent": {"Be": 93}}, {"branches": 1, "range_cm-1": [474, 503], "kinetic_energy_percent": {"Be": 93}}], "zero_point_energy_meV_per_atom": 36.4, "vibrational_free_energy_meV_per_atom": {"50 K": 36, "100 K": 32, "200 K": 13, "298 K": -15, "600 K": -145, "1000 K": -376}, "vibrational_entropy_J_per_K_mol_atoms": {"50 K": 3.9, "100 K": 11.3, "200 K": 23.7, "298 K": 32.4, "600 K": 48.9, "1000 K": 61.5}, "isochoric_heat_capacity_J_per_K_mol_atoms": {"50 K": 7.1, "100 K": 14.5, "200 K": 20.7, "298 K": 22.7, "600 K": 24.3, "1000 K": 24.7}, "isochoric_specific_heat_at_298_K_J_per_g_K": 0.297, "mean_on_site_force_constant_N_per_m": {"Be": 109, "Zn": 106, "Sn": 170, "As": 158}, "rms_displacement_along_one_axis_at_298_K_Å": {"Be": 0.103, "Zn": 0.105, "Sn": 0.092, "As": 0.09}, "rms_displacement_along_one_axis_at_0_K_Å": {"Be": 0.07, "Zn": 0.047, "Sn": 0.038, "As": 0.041}, "rms_displacement_by_axis_at_298_K_Å": {"Be": {"c": 0.102, "perpendicular to c": 0.104}, "Zn": {"c": 0.104, "perpendicular to c": 0.105}, "Sn": {"c": 0.092, "perpendicular to c": 0.092}, "As": {"c": 0.09, "perpendicular to c": 0.09}}}, "structure": {"cell": {"a": 5.73, "c": 11.554}, "sites": [["Be", "2a", 0, 0, 0], ["Zn", "2c", 0, 0.5, 0.25], ["Sn", "2b", 0, 0, 0.5], ["Sn", "2d", 0, 0.5, 0.75], ["As", "8g", 0.2119, 0.2362, 0.1197]], "relaxed_in": "r²SCAN", "starting_structure": "a calculated one from the Open Quantum Materials Database"}, "ground_state": {"method": "r²SCAN", "program": "dft", "energy_above_hull_meV_per_atom": 5, "magnetic_order": "none"}, "notes_on_the_results": {"notes": ["The zone's boundary is listed only where a wave doubles the cell. The softest mode there has 45% of its kinetic energy on Sn, 41% on As and 13% on Zn, and moves the atoms mostly perpendicular to c. Sn moves furthest.", "The remaining notes are on the crystal's structure and ground state.", "At its size, the gap in r²SCAN is typically 20 to 40% too narrow, by our tests, and can be under half the real one."]}, "run_times": {"this_property": ["r²SCAN single point (8 atoms, 288 k-points): 22 s on 4 vCPUs (AMD EPYC).", "r²SCAN single point, 58 runs: from 13 s (8 atoms, 288 k-points) to 46 s (16 atoms, 144 k-points) on 16 vCPUs (AMD EPYC), summing to 28 min.", "r²SCAN DFPT permittivity and Born charges with their ground state (8 atoms, 200 k-points, further k-points of its own for the field's response): 72 s on 16 vCPUs (AMD EPYC).", "phonopy, phonon spectrum and thermal properties from given force constants (8 atoms): 3 s on 4 vCPUs (Intel Xeon).", "phonopy, phonon density of states from given force constants (8 atoms): 2 s on 4 vCPUs (Intel Xeon).", "phonopy, phonon dispersion from given force constants (8 atoms): 2 s on 4 vCPUs (Intel Xeon).", "Together these used 7.8 vCPU-hours."]}}